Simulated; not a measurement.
{"material": "amorphous Al₀.₇Zr₀.₃O₁.₆₅ on GaN", "family": "amorphous insulators on GaN and silicon carbide", "design": {"channel": "GaN", "host": "Al", "guest": "Zr", "share": 0.3, "nitrogen": 0}, "what": "one periodic stack of amorphous Al₀.₇Zr₀.₃O₁.₆₅ and GaN(0001), with two interfaces", "formula": "Al32Ga120Zr14H18N120O85", "method": "Quenched from the melt with the learned potential PET-MAD, and partly relaxed in r²SCAN with the channel's inner planes held. The barriers use this stack's line-up, HSE06 edges for the channel, and dielectric-dependent PBE0 edges for the vibrating glass. The channel is two mirrored halves, whose backs are capped with hydrogen and face each other across a gap.", "check_against_measurements": {"summary": "Barriers for holes were compared with 18 photoemission values from three groups, mostly of simple oxides on GaN. A change of insulator within one group's values was 0.63 eV off, against 1.03 eV for predicting no change, but among the metal oxides alone it was hardly better than predicting no change. Barriers for electrons failed the same check (1.6 eV off, no better than no change), and oxynitrides, the interface's own dipole and the other properties are unchecked.", "properties": {"barrier for holes": {"bar": "missed, with an error in a change of 0.63 eV, where 0.5 was allowed and predicting no change gives 1.03", "least_change_taken_as_resolved": "0.65 eV"}}, "failed": {"barrier for electrons": "an error in a change of 1.63 eV, against a bar of 0.50 and 1.60 for predicting no change"}}, "caveats": ["The hybrid's gaps of these glasses can miss those of real films by about 2 eV either way. Silica's is 9.9 eV against a measured 8.9 (Afanas'ev and Stesmans, 2000), and MgO's barriers on GaN are 2.3 eV for holes and 0.1 for electrons, against a measured 1.2 and 2.8 (Supardan and colleagues, 2019)."], "caution": "Some of these results are doubtful; see the notes after them.", "against_photoemission": "This very pair wasn't compared. In the check's Al₂O₃ on GaN, the insulator's conduction edge over the channel's valence edge is 0.13 eV above the median of 3 series of measurements (whose values span 0.8 eV), and the barrier for holes is within 0.1 eV of the median of 2 series of measurements (whose values span 0.8 eV). This design may miss by another amount.", "quench_ps": 13.8, "barriers_ev": {"electrons": 2.732, "holes": 0.979}, "r2scan_gap_at_one_k_point_ev": 2.229, "largest_force_left_ev_angstrom": 0.051, "structure_from_learned_potential": {"lattice_angstrom": [[9.567, 5.524, 0.0], [-9.567, 5.524, 0.0], [0.0, 0.0, 45.495]], "sites_fractional": [["Ga", 0.9952, 0.492, 0.6136], ["Ga", 0.1676, 0.8267, 0.6167], ["Ga", 0.9996, 0.9966, 0.6149], ["Ga", 0.1601, 0.3238, 0.6123], ["Ga", 0.3266, 0.6548, 0.6162], ["Ga", 0.3285, 0.1638, 0.6177], ["Ga", 0.4942, 0.4956, 0.6175], ["Ga", 0.657, 0.8233, 0.6179], ["Ga", 0.4986, 0.9988, 0.6171], ["Ga", 0.6578, 0.3299, 0.6177], ["Ga", 0.8365, 0.6662, 0.6169], ["Ga", 0.8278, 0.1634, 0.6178], ["N", 0.1634, 0.6591, 0.6014], ["N", 0.3313, 0.9977, 0.6039], ["N", 0.1644, 0.16, 0.6007], ["N", 0.3293, 0.4938, 0.6014], ["N", 0.4919, 0.8288, 0.6031], ["N", 0.494, 0.3294, 0.6026], ["N", 0.6661, 0.6602, 0.6035], ["N", 0.8269, 0.9941, 0.6044], ["N", 0.6626, 0.1649, 0.6031], ["N", 0.8267, 0.495, 0.6032], ["N", 0.002, 0.8302, 0.602], ["N", 0.9928, 0.325, 0.6011], ["Ga", 0.1669, 0.6662, 0.5591], ["Ga", 0.3332, 0.0001, 0.5602], ["Ga", 0.1672, 0.1654, 0.5586], ["Ga", 0.3338, 0.5001, 0.559], ["Ga", 0.4989, 0.8329, 0.56], ["Ga", 0.4992, 0.3329, 0.56], ["Ga", 0.6666, 0.6656, 0.5602], ["Ga", 0.832, 0.9993, 0.5604], ["Ga", 0.6662, 0.1668, 0.56], ["Ga", 0.8315, 0.4993, 0.5598], ["Ga", 0.0005, 0.8327, 0.5594], ["Ga", 0.9986, 0.332, 0.5587], ["N", 0.0, 0.5, 0.5456], ["N", 0.1667, 0.8333, 0.5456], ["N", 0.0, 0.0, 0.5456], ["N", 0.1667, 0.3333, 0.5456], ["N", 0.3333, 0.6667, 0.5456], ["N", 0.3333, 0.1667, 0.5456], ["N", 0.5, 0.5, 0.5456], ["N", 0.6667, 0.8333, 0.5456], ["N", 0.5, 0.0, 0.5456], ["N", 0.6667, 0.3333, 0.5456], ["N", 0.8333, 0.6667, 0.5456], ["N", 0.8333, 0.1667, 0.5456], ["Ga", 0.0, 0.5, 0.5025], ["Ga", 0.1667, 0.8333, 0.5025], ["Ga", 0.0, 0.0, 0.5025], ["Ga", 0.1667, 0.3333, 0.5025], ["Ga", 0.3333, 0.6667, 0.5025], ["Ga", 0.3333, 0.1667, 0.5025], ["Ga", 0.5, 0.5, 0.5025], ["Ga", 0.6667, 0.8333, 0.5025], ["Ga", 0.5, 0.0, 0.5025], ["Ga", 0.6667, 0.3333, 0.5025], ["Ga", 0.8333, 0.6667, 0.5025], ["Ga", 0.8333, 0.1667, 0.5025], ["N", 0.1667, 0.6667, 0.4885], ["N", 0.3333, 1.0, 0.4885], ["N", 0.1667, 0.1667, 0.4885], ["N", 0.3333, 0.5, 0.4885], ["N", 0.5, 0.8333, 0.4885], ["N", 0.5, 0.3333, 0.4885], ["N", 0.6667, 0.6667, 0.4885], ["N", 0.8333, 1.0, 0.4885], ["N", 0.6667, 0.1667, 0.4885], ["N", 0.8333, 0.5, 0.4885], ["N", 0.0, 0.8333, 0.4885], ["N", 1.0, 0.3333, 0.4885], ["Ga", 0.1667, 0.6667, 0.4455], ["Ga", 0.3333, 1.0, 0.4455], ["Ga", 0.1667, 0.1667, 0.4455], ["Ga", 0.3333, 0.5, 0.4455], ["Ga", 0.5, 0.8333, 0.4455], ["Ga", 0.5, 0.3333, 0.4455], ["Ga", 0.6667, 0.6667, 0.4455], ["Ga", 0.8333, 1.0, 0.4455], ["Ga", 0.6667, 0.1667, 0.4455], ["Ga", 0.8333, 0.5, 0.4455], ["Ga", 0.0, 0.8333, 0.4455], ["Ga", 1.0, 0.3333, 0.4455], ["N", 0.0, 0.5, 0.4314], ["N", 0.1667, 0.8333, 0.4314], ["N", 0.0, 0.0, 0.4314], ["N", 0.1667, 0.3333, 0.4314], ["N", 0.3333, 0.6667, 0.4314], ["N", 0.3333, 0.1667, 0.4314], ["N", 0.5, 0.5, 0.4314], ["N", 0.6667, 0.8333, 0.4314], ["N", 0.5, 0.0, 0.4314], ["N", 0.6667, 0.3333, 0.4314], ["N", 0.8333, 0.6667, 0.4314], ["N", 0.8333, 0.1667, 0.4314], ["Ga", 0.0, 0.5, 0.3884], ["Ga", 0.1667, 0.8333, 0.3884], ["Ga", 0.0, 0.0, 0.3884], ["Ga", 0.1667, 0.3333, 0.3884], ["Ga", 0.3333, 0.6667, 0.3884], ["Ga", 0.3333, 0.1667, 0.3884], ["Ga", 0.5, 0.5, 0.3884], ["Ga", 0.6667, 0.8333, 0.3884], ["Ga", 0.5, 0.0, 0.3884], ["Ga", 0.6667, 0.3333, 0.3884], ["Ga", 0.8333, 0.6667, 0.3884], ["Ga", 0.8333, 0.1667, 0.3884], ["N", 0.1667, 0.6667, 0.3743], ["N", 0.3333, 1.0, 0.3743], ["N", 0.1667, 0.1667, 0.3743], ["N", 0.3333, 0.5, 0.3743], ["N", 0.5, 0.8333, 0.3743], ["N", 0.5, 0.3333, 0.3743], ["N", 0.6667, 0.6667, 0.3743], ["N", 0.8333, 1.0, 0.3743], ["N", 0.6667, 0.1667, 0.3743], ["N", 0.8333, 0.5, 0.3743], ["N", 0.0, 0.8333, 0.3743], ["N", 1.0, 0.3333, 0.3743], ["H", 0.3333, 1.0, 0.3519], ["H", 0.1667, 0.1667, 0.3519], ["H", 0.3333, 0.5, 0.3519], ["H", 0.5, 0.8333, 0.3519], ["H", 0.6667, 0.6667, 0.3519], ["H", 0.6667, 0.1667, 0.3519], ["H", 0.8333, 0.5, 0.3519], ["H", 0.0, 0.8333, 0.3519], ["H", 1.0, 0.3333, 0.3519], ["Ga", 0.9967, 0.4976, 0.0023], ["Ga", 0.1725, 0.8376, 1.0], ["Ga", 0.0012, 0.9963, 0.999], ["Ga", 0.1629, 0.332, 0.0016], ["Ga", 0.3334, 0.6718, 0.9981], ["Ga", 0.3373, 0.1679, 0.0001], ["Ga", 0.492, 0.4966, 0.9971], ["Ga", 0.6636, 0.8317, 0.9991], ["Ga", 0.5054, 0.0045, 0.0007], ["Ga", 0.6611, 0.3337, 0.003], ["Ga", 0.8379, 0.6668, 0.0006], ["Ga", 0.832, 0.1653, 0.0024], ["N", 0.1653, 0.666, 0.0133], ["N", 0.3394, 0.0041, 0.0151], ["N", 0.1663, 0.1652, 0.0134], ["N", 0.3306, 0.5031, 0.0131], ["N", 0.5001, 0.8343, 0.0144], ["N", 0.4954, 0.3373, 0.0148], ["N", 0.6645, 0.6631, 0.0114], ["N", 0.8334, 0.9963, 0.0135], ["N", 0.668, 0.1697, 0.0153], ["N", 0.8314, 0.4998, 0.0155], ["N", 0.0028, 0.8321, 0.0146], ["N", 0.998, 0.3316, 0.0156], ["Ga", 0.1674, 0.6672, 0.0567], ["Ga", 0.3345, 0.0009, 0.0573], ["Ga", 0.1666, 0.1659, 0.0567], ["Ga", 0.3337, 0.5012, 0.0565], ["Ga", 0.4999, 0.8333, 0.0569], ["Ga", 0.4985, 0.3341, 0.0574], ["Ga", 0.6659, 0.6656, 0.056], ["Ga", 0.8335, 0.9987, 0.0568], ["Ga", 0.6664, 0.1665, 0.0579], ["Ga", 0.8333, 0.5004, 0.0579], ["Ga", 0.0008, 0.8332, 0.0571], ["Ga", 0.9999, 0.3331, 0.058], ["N", 0.0, 0.5, 0.0712], ["N", 0.1667, 0.8333, 0.0712], ["N", 0.0, 0.0, 0.0712], ["N", 0.1667, 0.3333, 0.0712], ["N", 0.3333, 0.6667, 0.0712], ["N", 0.3333, 0.1667, 0.0712], ["N", 0.5, 0.5, 0.0712], ["N", 0.6667, 0.8333, 0.0712], ["N", 0.5, 0.0, 0.0712], ["N", 0.6667, 0.3333, 0.0712], ["N", 0.8333, 0.6667, 0.0712], ["N", 0.8333, 0.1667, 0.0712], ["Ga", 0.0, 0.5, 0.1142], ["Ga", 0.1667, 0.8333, 0.1142], ["Ga", 0.0, 0.0, 0.1142], ["Ga", 0.1667, 0.3333, 0.1142], ["Ga", 0.3333, 0.6667, 0.1142], ["Ga", 0.3333, 0.1667, 0.1142], ["Ga", 0.5, 0.5, 0.1142], ["Ga", 0.6667, 0.8333, 0.1142], ["Ga", 0.5, 0.0, 0.1142], ["Ga", 0.6667, 0.3333, 0.1142], ["Ga", 0.8333, 0.6667, 0.1142], ["Ga", 0.8333, 0.1667, 0.1142], ["N", 0.1667, 0.6667, 0.1282], ["N", 0.3333, 1.0, 0.1282], ["N", 0.1667, 0.1667, 0.1282], ["N", 0.3333, 0.5, 0.1282], ["N", 0.5, 0.8333, 0.1282], ["N", 0.5, 0.3333, 0.1282], ["N", 0.6667, 0.6667, 0.1282], ["N", 0.8333, 1.0, 0.1282], ["N", 0.6667, 0.1667, 0.1282], ["N", 0.8333, 0.5, 0.1282], ["N", 0.0, 0.8333, 0.1282], ["N", 1.0, 0.3333, 0.1282], ["Ga", 0.1667, 0.6667, 0.1713], ["Ga", 0.3333, 1.0, 0.1713], ["Ga", 0.1667, 0.1667, 0.1713], ["Ga", 0.3333, 0.5, 0.1713], ["Ga", 0.5, 0.8333, 0.1713], ["Ga", 0.5, 0.3333, 0.1713], ["Ga", 0.6667, 0.6667, 0.1713], ["Ga", 0.8333, 1.0, 0.1713], ["Ga", 0.6667, 0.1667, 0.1713], ["Ga", 0.8333, 0.5, 0.1713], ["Ga", 0.0, 0.8333, 0.1713], ["Ga", 1.0, 0.3333, 0.1713], ["N", 0.0, 0.5, 0.1853], ["N", 0.1667, 0.8333, 0.1853], ["N", 0.0, 0.0, 0.1853], ["N", 0.1667, 0.3333, 0.1853], ["N", 0.3333, 0.6667, 0.1853], ["N", 0.3333, 0.1667, 0.1853], ["N", 0.5, 0.5, 0.1853], ["N", 0.6667, 0.8333, 0.1853], ["N", 0.5, 0.0, 0.1853], ["N", 0.6667, 0.3333, 0.1853], ["N", 0.8333, 0.6667, 0.1853], ["N", 0.8333, 0.1667, 0.1853], ["Ga", 0.0, 0.5, 0.2283], ["Ga", 0.1667, 0.8333, 0.2283], ["Ga", 0.0, 0.0, 0.2283], ["Ga", 0.1667, 0.3333, 0.2283], ["Ga", 0.3333, 0.6667, 0.2283], ["Ga", 0.3333, 0.1667, 0.2283], ["Ga", 0.5, 0.5, 0.2283], ["Ga", 0.6667, 0.8333, 0.2283], ["Ga", 0.5, 0.0, 0.2283], ["Ga", 0.6667, 0.3333, 0.2283], ["Ga", 0.8333, 0.6667, 0.2283], ["Ga", 0.8333, 0.1667, 0.2283], ["N", 0.1667, 0.6667, 0.2424], ["N", 0.3333, 1.0, 0.2424], ["N", 0.1667, 0.1667, 0.2424], ["N", 0.3333, 0.5, 0.2424], ["N", 0.5, 0.8333, 0.2424], ["N", 0.5, 0.3333, 0.2424], ["N", 0.6667, 0.6667, 0.2424], ["N", 0.8333, 1.0, 0.2424], ["N", 0.6667, 0.1667, 0.2424], ["N", 0.8333, 0.5, 0.2424], ["N", 0.0, 0.8333, 0.2424], ["N", 1.0, 0.3333, 0.2424], ["H", 0.3333, 1.0, 0.2648], ["H", 0.1667, 0.1667, 0.2648], ["H", 0.3333, 0.5, 0.2648], ["H", 0.5, 0.8333, 0.2648], ["H", 0.6667, 0.6667, 0.2648], ["H", 0.6667, 0.1667, 0.2648], ["H", 0.8333, 0.5, 0.2648], ["H", 0.0, 0.8333, 0.2648], ["H", 1.0, 0.3333, 0.2648], ["O", 0.1367, 0.2994, 0.6527], ["O", 0.6212, 0.1606, 0.8964], ["Zr", 0.192, 0.8569, 0.8828], ["Al", 0.163, 0.8557, 0.7302], ["O", 0.2877, 0.5225, 0.7966], ["O", 0.9869, 0.4879, 0.6544], ["O", 0.0025, 0.2932, 0.8106], ["O", 0.1274, 0.4211, 0.6969], ["Al", 0.8092, 0.3096, 0.8892], ["O", 0.0464, 0.879, 0.7081], ["O", 0.1488, 0.1499, 0.813], ["O", 0.9856, 0.6046, 0.7069], ["Al", 0.8275, 0.0512, 0.8728], ["O", 0.1347, 0.3279, 0.9608], ["Zr", 0.1712, 0.6198, 0.787], ["O", 0.0106, 0.1185, 0.866], ["O", 0.8172, 0.7534, 0.7497], ["O", 0.2836, 0.495, 0.9153], ["Zr", 0.6391, 0.1807, 0.6859], ["O", 0.355, 0.7164, 0.9581], ["O", 0.0925, 0.4699, 0.7528], ["O", 0.3963, 0.9572, 0.8605], ["O", 0.1807, 0.7863, 0.6562], ["O", 0.0037, 0.5372, 0.8127], ["O", 0.1834, 0.0315, 0.8649], ["Al", 0.6046, 0.5617, 0.8151], ["O", 0.8221, 0.197, 0.6577], ["Al", 0.3742, 0.8835, 0.9419], ["O", 0.6501, 0.8393, 0.9583], ["O", 0.3061, 0.616, 0.6577], ["O", 0.3512, 0.1761, 0.9597], ["Al", 0.5526, 0.8958, 0.74], ["O", 0.654, 0.3587, 0.9634], ["O", 0.5392, 0.0191, 0.9594], ["O", 0.1353, 0.4498, 0.8555], ["O", 0.0294, 0.0041, 0.655], ["O", 0.5053, 0.0029, 0.6594], ["O", 0.05, 0.1325, 0.7065], ["Al", 0.4553, 0.1341, 0.7392], ["Al", 0.9784, 0.3178, 0.9462], ["O", 0.4436, 0.4601, 0.6566], ["Al", 0.6677, 0.9012, 0.8238], ["O", 0.8195, 0.8766, 0.8619], ["O", 0.2746, 0.8096, 0.7122], ["Al", 0.7141, 0.7192, 0.8802], ["O", 0.2662, 0.0082, 0.8032], ["Zr", 0.3767, 0.8072, 0.6792], ["O", 0.7361, 0.4744, 0.7478], ["Zr", 0.413, 0.9762, 0.8157], ["O", 0.2992, 0.3285, 0.698], ["Al", 0.4596, 0.4474, 0.8713], ["Zr", 0.9056, 0.9701, 0.7345], ["O", 0.8364, 0.3099, 0.7052], ["Al", 0.5399, 0.9832, 0.8835], ["O", 0.7292, 0.9668, 0.7503], ["Al", 0.9421, 0.8559, 0.6781], ["O", 0.0173, 0.7721, 0.8577], ["O", 0.9866, 0.3649, 0.9092], ["Zr", 0.8347, 0.1442, 0.7862], ["Al", 0.2771, 0.449, 0.6731], ["O", 0.3126, 0.1742, 0.6584], ["O", 0.199, 0.1804, 0.9209], ["Al", 0.2148, 0.0992, 0.7781], ["O", 0.5261, 0.6232, 0.8876], ["Al", 0.9647, 0.3758, 0.84], ["Zr", 0.2129, 0.3466, 0.8263], ["Al", 0.1514, 0.5048, 0.893], ["O", 0.3004, 0.7775, 0.8121], ["Al", 0.9196, 0.8099, 0.9364], ["O", 0.8003, 0.3045, 0.7734], ["O", 0.5949, 0.7677, 0.6544], ["Al", 0.2783, 0.3542, 0.9371], ["Al", 0.9566, 0.7875, 0.773], ["O", 0.8716, 0.6563, 0.9597], ["Al", 0.4614, 0.6481, 0.7848], ["O", 0.841, 0.2163, 0.8602], ["O", 0.8962, 0.7001, 0.6572], ["O", 0.4432, 0.445, 0.8315], ["O", 0.4336, 0.7612, 0.7631], ["O", 0.3497, 0.0116, 0.9174], ["Al", 0.6735, 0.3558, 0.7786], ["O", 0.2278, 0.8808, 0.9616], ["O", 0.765, 0.741, 0.9166], ["Zr", 0.5332, 0.2413, 0.925], ["O", 0.0756, 0.8769, 0.9157], ["O", 0.4415, 0.4908, 0.9563], ["Al", 0.8195, 0.4822, 0.9479], ["O", 0.5548, 0.5613, 0.7741], ["O", 0.8456, 0.9986, 0.8129], ["O", 0.5476, 0.048, 0.7247], ["O", 0.0738, 0.7283, 0.7609], ["O", 0.0396, 0.9691, 0.7665], ["O", 0.805, 0.8646, 0.6952], ["Zr", 0.8766, 0.597, 0.8366], ["Al", 0.6918, 0.0072, 0.9427], ["Zr", 0.0078, 0.9604, 0.8369], ["O", 0.2587, 0.2624, 0.7608], ["O", 0.597, 0.5854, 0.7084], ["O", 0.758, 0.4008, 0.9146], ["O", 0.615, 0.0102, 0.8025], ["Al", 0.9683, 0.3428, 0.6762], ["O", 0.0177, 0.9626, 0.9599], ["Al", 0.6273, 0.7369, 0.6902], ["O", 0.278, 0.0246, 0.7449], ["Zr", 0.4837, 0.6727, 0.9292], ["O", 0.9543, 0.4536, 0.9624], ["O", 0.8768, 0.4485, 0.8618], ["Zr", 0.1507, 0.311, 0.735], ["Al", 0.0195, 0.6481, 0.6707], ["O", 0.583, 0.7226, 0.8149], ["O", 0.6958, 0.5926, 0.8534], ["O", 0.6131, 0.3143, 0.6581], ["O", 0.5139, 0.2063, 0.774], ["Al", 0.1558, 0.1651, 0.6745], ["O", 0.9698, 0.1722, 0.7541], ["O", 0.5077, 0.2439, 0.7071], ["Al", 0.4523, 0.3257, 0.6793], ["O", 0.4871, 0.3532, 0.9004], ["O", 0.64, 0.9488, 0.8589], ["Al", 0.6664, 0.5893, 0.743], ["O", 0.8333, 0.1619, 0.9612], ["Zr", 0.9157, 0.4617, 0.7368], ["Al", 0.2032, 0.0212, 0.9401], ["O", 0.4847, 0.8589, 0.9135], ["O", 0.7754, 0.0404, 0.9095], ["O", 0.7042, 0.4749, 0.8071], ["O", 0.1831, 0.6784, 0.8947], ["O", 0.5232, 0.8022, 0.7062], ["O", 0.9117, 0.7684, 0.8095], ["Al", 0.1683, 0.1625, 0.8831], ["O", 0.2757, 0.3281, 0.869]]}, "structure_after_r2scan": {"lattice_angstrom": [[9.567, 5.524, 0.0], [-9.567, 5.524, 0.0], [0.0, 0.0, 45.495]], "sites_fractional": [["Ga", 0.9982, 0.4948, 0.6139], ["Ga", 0.1702, 0.8294, 0.6167], ["Ga", 0.0028, 0.9995, 0.6152], ["Ga", 0.1632, 0.327, 0.6126], ["Ga", 0.3303, 0.6581, 0.6165], ["Ga", 0.3311, 0.1661, 0.6179], ["Ga", 0.4981, 0.4987, 0.6175], ["Ga", 0.6618, 0.8259, 0.6173], ["Ga", 0.5018, 0.0014, 0.6173], ["Ga", 0.6603, 0.3322, 0.6178], ["Ga", 0.8388, 0.6694, 0.6172], ["Ga", 0.8311, 0.1664, 0.618], ["N", 0.1664, 0.6618, 0.6016], ["N", 0.3341, 0.0001, 0.6039], ["N", 0.1672, 0.1629, 0.6009], ["N", 0.3322, 0.4967, 0.6016], ["N", 0.4954, 0.8312, 0.6033], ["N", 0.4964, 0.3313, 0.6026], ["N", 0.6691, 0.6617, 0.6029], ["N", 0.8308, 0.9977, 0.6042], ["N", 0.6656, 0.1674, 0.6032], ["N", 0.8298, 0.4979, 0.6034], ["N", 0.0045, 0.8329, 0.6022], ["N", 0.9959, 0.3281, 0.6012], ["Ga", 0.1673, 0.6665, 0.5592], ["Ga", 0.3336, 0.0004, 0.5604], ["Ga", 0.1674, 0.1658, 0.5588], ["Ga", 0.3341, 0.5004, 0.5592], ["Ga", 0.4991, 0.8333, 0.5601], ["Ga", 0.4993, 0.3331, 0.5601], ["Ga", 0.6671, 0.6655, 0.5601], ["Ga", 0.8326, 0.9999, 0.5604], ["Ga", 0.6665, 0.167, 0.5602], ["Ga", 0.8317, 0.4997, 0.56], ["Ga", 0.0007, 0.833, 0.5595], ["Ga", 0.9988, 0.3323, 0.5589], ["N", 0.0, 0.5, 0.5456], ["N", 0.1667, 0.8333, 0.5456], ["N", 0.0, 0.0, 0.5456], ["N", 0.1667, 0.3333, 0.5456], ["N", 0.3333, 0.6667, 0.5456], ["N", 0.3333, 0.1667, 0.5456], ["N", 0.5, 0.5, 0.5456], ["N", 0.6667, 0.8333, 0.5456], ["N", 0.5, 0.0, 0.5456], ["N", 0.6667, 0.3333, 0.5456], ["N", 0.8333, 0.6667, 0.5456], ["N", 0.8333, 0.1667, 0.5456], ["Ga", 0.0, 0.5, 0.5025], ["Ga", 0.1667, 0.8333, 0.5025], ["Ga", 0.0, 0.0, 0.5025], ["Ga", 0.1667, 0.3333, 0.5025], ["Ga", 0.3333, 0.6667, 0.5025], ["Ga", 0.3333, 0.1667, 0.5025], ["Ga", 0.5, 0.5, 0.5025], ["Ga", 0.6667, 0.8333, 0.5025], ["Ga", 0.5, 0.0, 0.5025], ["Ga", 0.6667, 0.3333, 0.5025], ["Ga", 0.8333, 0.6667, 0.5025], ["Ga", 0.8333, 0.1667, 0.5025], ["N", 0.1667, 0.6667, 0.4885], ["N", 0.3333, 1.0, 0.4885], ["N", 0.1667, 0.1667, 0.4885], ["N", 0.3333, 0.5, 0.4885], ["N", 0.5, 0.8333, 0.4885], ["N", 0.5, 0.3333, 0.4885], ["N", 0.6667, 0.6667, 0.4885], ["N", 0.8333, 1.0, 0.4885], ["N", 0.6667, 0.1667, 0.4885], ["N", 0.8333, 0.5, 0.4885], ["N", 0.0, 0.8333, 0.4885], ["N", 1.0, 0.3333, 0.4885], ["Ga", 0.1667, 0.6667, 0.4455], ["Ga", 0.3333, 1.0, 0.4455], ["Ga", 0.1667, 0.1667, 0.4455], ["Ga", 0.3333, 0.5, 0.4455], ["Ga", 0.5, 0.8333, 0.4455], ["Ga", 0.5, 0.3333, 0.4455], ["Ga", 0.6667, 0.6667, 0.4455], ["Ga", 0.8333, 1.0, 0.4455], ["Ga", 0.6667, 0.1667, 0.4455], ["Ga", 0.8333, 0.5, 0.4455], ["Ga", 0.0, 0.8333, 0.4455], ["Ga", 1.0, 0.3333, 0.4455], ["N", 0.0, 0.5, 0.4314], ["N", 0.1667, 0.8333, 0.4314], ["N", 0.0, 0.0, 0.4314], ["N", 0.1667, 0.3333, 0.4314], ["N", 0.3333, 0.6667, 0.4314], ["N", 0.3333, 0.1667, 0.4314], ["N", 0.5, 0.5, 0.4314], ["N", 0.6667, 0.8333, 0.4314], ["N", 0.5, 0.0, 0.4314], ["N", 0.6667, 0.3333, 0.4314], ["N", 0.8333, 0.6667, 0.4314], ["N", 0.8333, 0.1667, 0.4314], ["Ga", 0.0, 0.5, 0.3884], ["Ga", 0.1667, 0.8333, 0.3884], ["Ga", 0.0, 0.0, 0.3884], ["Ga", 0.1667, 0.3333, 0.3884], ["Ga", 0.3333, 0.6667, 0.3884], ["Ga", 0.3333, 0.1667, 0.3884], ["Ga", 0.5, 0.5, 0.3884], ["Ga", 0.6667, 0.8333, 0.3884], ["Ga", 0.5, 0.0, 0.3884], ["Ga", 0.6667, 0.3333, 0.3884], ["Ga", 0.8333, 0.6667, 0.3884], ["Ga", 0.8333, 0.1667, 0.3884], ["N", 0.1667, 0.6667, 0.3743], ["N", 0.3333, 1.0, 0.3743], ["N", 0.1667, 0.1667, 0.3743], ["N", 0.3333, 0.5, 0.3743], ["N", 0.5, 0.8333, 0.3743], ["N", 0.5, 0.3333, 0.3743], ["N", 0.6667, 0.6667, 0.3743], ["N", 0.8333, 1.0, 0.3743], ["N", 0.6667, 0.1667, 0.3743], ["N", 0.8333, 0.5, 0.3743], ["N", 0.0, 0.8333, 0.3743], ["N", 1.0, 0.3333, 0.3743], ["H", 0.3333, 1.0, 0.3519], ["H", 0.1667, 0.1667, 0.3519], ["H", 0.3333, 0.5, 0.3519], ["H", 0.5, 0.8333, 0.3519], ["H", 0.6667, 0.6667, 0.3519], ["H", 0.6667, 0.1667, 0.3519], ["H", 0.8333, 0.5, 0.3519], ["H", 0.0, 0.8333, 0.3519], ["H", 1.0, 0.3333, 0.3519], ["Ga", 0.9985, 0.5, 0.0022], ["Ga", 0.1743, 0.8399, 0.9996], ["Ga", 0.0034, 0.9994, 0.9991], ["Ga", 0.1648, 0.3351, 0.0015], ["Ga", 0.3358, 0.675, 0.9978], ["Ga", 0.3394, 0.1699, 0.0], ["Ga", 0.4942, 0.4992, 0.9971], ["Ga", 0.6658, 0.8355, 0.999], ["Ga", 0.5068, 0.007, 0.0003], ["Ga", 0.6627, 0.3364, 0.0028], ["Ga", 0.8399, 0.6699, 0.0004], ["Ga", 0.8335, 0.1681, 0.002], ["N", 0.1674, 0.6685, 0.0132], ["N", 0.3408, 0.0057, 0.0151], ["N", 0.1686, 0.1683, 0.0133], ["N", 0.3327, 0.5058, 0.0131], ["N", 0.5021, 0.8374, 0.0144], ["N", 0.4972, 0.3397, 0.0149], ["N", 0.6665, 0.6662, 0.0113], ["N", 0.8356, 0.9996, 0.0135], ["N", 0.6695, 0.1723, 0.0151], ["N", 0.8332, 0.5025, 0.0154], ["N", 0.005, 0.8347, 0.0146], ["N", 0.9996, 0.3339, 0.0156], ["Ga", 0.1677, 0.6677, 0.0565], ["Ga", 0.3346, 0.0009, 0.0572], ["Ga", 0.1669, 0.1664, 0.0566], ["Ga", 0.3339, 0.5016, 0.0563], ["Ga", 0.5, 0.8338, 0.0568], ["Ga", 0.4987, 0.3344, 0.0572], ["Ga", 0.666, 0.666, 0.0558], ["Ga", 0.8338, 0.9992, 0.0567], ["Ga", 0.6664, 0.1668, 0.0576], ["Ga", 0.8334, 0.5007, 0.0577], ["Ga", 0.0011, 0.8335, 0.057], ["Ga", 0.0, 0.3333, 0.0579], ["N", 0.0, 0.5, 0.0712], ["N", 0.1667, 0.8333, 0.0712], ["N", 0.0, 0.0, 0.0712], ["N", 0.1667, 0.3333, 0.0712], ["N", 0.3333, 0.6667, 0.0712], ["N", 0.3333, 0.1667, 0.0712], ["N", 0.5, 0.5, 0.0712], ["N", 0.6667, 0.8333, 0.0712], ["N", 0.5, 0.0, 0.0712], ["N", 0.6667, 0.3333, 0.0712], ["N", 0.8333, 0.6667, 0.0712], ["N", 0.8333, 0.1667, 0.0712], ["Ga", 0.0, 0.5, 0.1142], ["Ga", 0.1667, 0.8333, 0.1142], ["Ga", 0.0, 0.0, 0.1142], ["Ga", 0.1667, 0.3333, 0.1142], ["Ga", 0.3333, 0.6667, 0.1142], ["Ga", 0.3333, 0.1667, 0.1142], ["Ga", 0.5, 0.5, 0.1142], ["Ga", 0.6667, 0.8333, 0.1142], ["Ga", 0.5, 0.0, 0.1142], ["Ga", 0.6667, 0.3333, 0.1142], ["Ga", 0.8333, 0.6667, 0.1142], ["Ga", 0.8333, 0.1667, 0.1142], ["N", 0.1667, 0.6667, 0.1282], ["N", 0.3333, 1.0, 0.1282], ["N", 0.1667, 0.1667, 0.1282], ["N", 0.3333, 0.5, 0.1282], ["N", 0.5, 0.8333, 0.1282], ["N", 0.5, 0.3333, 0.1282], ["N", 0.6667, 0.6667, 0.1282], ["N", 0.8333, 1.0, 0.1282], ["N", 0.6667, 0.1667, 0.1282], ["N", 0.8333, 0.5, 0.1282], ["N", 0.0, 0.8333, 0.1282], ["N", 1.0, 0.3333, 0.1282], ["Ga", 0.1667, 0.6667, 0.1713], ["Ga", 0.3333, 1.0, 0.1713], ["Ga", 0.1667, 0.1667, 0.1713], ["Ga", 0.3333, 0.5, 0.1713], ["Ga", 0.5, 0.8333, 0.1713], ["Ga", 0.5, 0.3333, 0.1713], ["Ga", 0.6667, 0.6667, 0.1713], ["Ga", 0.8333, 1.0, 0.1713], ["Ga", 0.6667, 0.1667, 0.1713], ["Ga", 0.8333, 0.5, 0.1713], ["Ga", 0.0, 0.8333, 0.1713], ["Ga", 1.0, 0.3333, 0.1713], ["N", 0.0, 0.5, 0.1853], ["N", 0.1667, 0.8333, 0.1853], ["N", 0.0, 0.0, 0.1853], ["N", 0.1667, 0.3333, 0.1853], ["N", 0.3333, 0.6667, 0.1853], ["N", 0.3333, 0.1667, 0.1853], ["N", 0.5, 0.5, 0.1853], ["N", 0.6667, 0.8333, 0.1853], ["N", 0.5, 0.0, 0.1853], ["N", 0.6667, 0.3333, 0.1853], ["N", 0.8333, 0.6667, 0.1853], ["N", 0.8333, 0.1667, 0.1853], ["Ga", 0.0, 0.5, 0.2283], ["Ga", 0.1667, 0.8333, 0.2283], ["Ga", 0.0, 0.0, 0.2283], ["Ga", 0.1667, 0.3333, 0.2283], ["Ga", 0.3333, 0.6667, 0.2283], ["Ga", 0.3333, 0.1667, 0.2283], ["Ga", 0.5, 0.5, 0.2283], ["Ga", 0.6667, 0.8333, 0.2283], ["Ga", 0.5, 0.0, 0.2283], ["Ga", 0.6667, 0.3333, 0.2283], ["Ga", 0.8333, 0.6667, 0.2283], ["Ga", 0.8333, 0.1667, 0.2283], ["N", 0.1667, 0.6667, 0.2424], ["N", 0.3333, 1.0, 0.2424], ["N", 0.1667, 0.1667, 0.2424], ["N", 0.3333, 0.5, 0.2424], ["N", 0.5, 0.8333, 0.2424], ["N", 0.5, 0.3333, 0.2424], ["N", 0.6667, 0.6667, 0.2424], ["N", 0.8333, 1.0, 0.2424], ["N", 0.6667, 0.1667, 0.2424], ["N", 0.8333, 0.5, 0.2424], ["N", 0.0, 0.8333, 0.2424], ["N", 1.0, 0.3333, 0.2424], ["H", 0.3333, 1.0, 0.2648], ["H", 0.1667, 0.1667, 0.2648], ["H", 0.3333, 0.5, 0.2648], ["H", 0.5, 0.8333, 0.2648], ["H", 0.6667, 0.6667, 0.2648], ["H", 0.6667, 0.1667, 0.2648], ["H", 0.8333, 0.5, 0.2648], ["H", 0.0, 0.8333, 0.2648], ["H", 1.0, 0.3333, 0.2648], ["O", 0.1424, 0.3061, 0.653], ["O", 0.6269, 0.164, 0.8965], ["Zr", 0.203, 0.869, 0.8826], ["Al", 0.1699, 0.8646, 0.7312], ["O", 0.2973, 0.5349, 0.7971], ["O", 0.9937, 0.4931, 0.6547], ["O", 0.0128, 0.3074, 0.8108], ["O", 0.1375, 0.431, 0.6971], ["Al", 0.8146, 0.3145, 0.8892], ["O", 0.0568, 0.8911, 0.7085], ["O", 0.1576, 0.1645, 0.8131], ["O", 0.99, 0.6122, 0.707], ["Al", 0.8398, 0.0607, 0.8728], ["O", 0.1368, 0.3344, 0.9608], ["Zr", 0.1767, 0.6266, 0.7874], ["O", 0.024, 0.1338, 0.8658], ["O", 0.8254, 0.7631, 0.7501], ["O", 0.2898, 0.5054, 0.9156], ["Zr", 0.6473, 0.1864, 0.686], ["O", 0.3603, 0.7218, 0.9579], ["O", 0.1001, 0.4809, 0.7528], ["O", 0.4059, 0.9633, 0.8596], ["O", 0.1848, 0.7905, 0.6563], ["O", 0.012, 0.5489, 0.8136], ["O", 0.1952, 0.0444, 0.8654], ["Al", 0.6146, 0.5718, 0.8152], ["O", 0.829, 0.2027, 0.6579], ["Al", 0.3772, 0.8868, 0.9415], ["O", 0.6546, 0.8456, 0.9584], ["O", 0.3175, 0.6246, 0.6581], ["O", 0.3564, 0.1755, 0.9599], ["Al", 0.565, 0.9053, 0.7393], ["O", 0.6562, 0.3645, 0.9633], ["O", 0.5415, 0.0229, 0.9593], ["O", 0.1428, 0.462, 0.8562], ["O", 0.0348, 0.0099, 0.6553], ["O", 0.5105, 0.0073, 0.6594], ["O", 0.0558, 0.1428, 0.7066], ["Al", 0.4648, 0.1422, 0.7398], ["Al", 0.9797, 0.3219, 0.9459], ["O", 0.449, 0.4623, 0.6565], ["Al", 0.6743, 0.912, 0.8231], ["O", 0.8387, 0.8887, 0.8636], ["O", 0.2788, 0.8149, 0.7133], ["Al", 0.7211, 0.731, 0.8803], ["O", 0.2702, 0.0213, 0.8048], ["Zr", 0.3779, 0.8143, 0.6798], ["O", 0.7411, 0.4813, 0.7479], ["Zr", 0.4233, 0.9936, 0.8147], ["O", 0.3058, 0.3334, 0.6979], ["Al", 0.4717, 0.4579, 0.8709], ["Zr", 0.9161, 0.9812, 0.7349], ["O", 0.8448, 0.3167, 0.7053], ["Al", 0.5483, 0.9885, 0.8827], ["O", 0.7408, 0.9792, 0.7502], ["Al", 0.9493, 0.8629, 0.6787], ["O", 0.0315, 0.7842, 0.8571], ["O", 0.9936, 0.3731, 0.9092], ["Zr", 0.8467, 0.1567, 0.7867], ["Al", 0.2861, 0.456, 0.6733], ["O", 0.3162, 0.1767, 0.6585], ["O", 0.2081, 0.1912, 0.9212], ["Al", 0.2222, 0.1105, 0.7787], ["O", 0.5325, 0.6326, 0.8874], ["Al", 0.9723, 0.3866, 0.8404], ["Zr", 0.2223, 0.3594, 0.827], ["Al", 0.1583, 0.5161, 0.8935], ["O", 0.313, 0.7958, 0.8086], ["Al", 0.9239, 0.8164, 0.9362], ["O", 0.8113, 0.3169, 0.7737], ["O", 0.6136, 0.7684, 0.6539], ["Al", 0.2807, 0.3641, 0.937], ["Al", 0.9627, 0.7963, 0.7739], ["O", 0.8747, 0.6617, 0.9596], ["Al", 0.4711, 0.6574, 0.7849], ["O", 0.848, 0.2241, 0.86], ["O", 0.9014, 0.7064, 0.6575], ["O", 0.453, 0.4541, 0.8314], ["O", 0.4499, 0.7684, 0.7618], ["O", 0.3536, 0.0156, 0.9171], ["Al", 0.6826, 0.3649, 0.7791], ["O", 0.2302, 0.883, 0.9613], ["O", 0.7662, 0.7462, 0.9172], ["Zr", 0.5377, 0.2456, 0.9248], ["O", 0.0793, 0.884, 0.9154], ["O", 0.4451, 0.4955, 0.9564], ["Al", 0.822, 0.4872, 0.9479], ["O", 0.5643, 0.5697, 0.7748], ["O", 0.8541, 0.0106, 0.8139], ["O", 0.5566, 0.0569, 0.7248], ["O", 0.0786, 0.7362, 0.7614], ["O", 0.0484, 0.9778, 0.7671], ["O", 0.8145, 0.8751, 0.696], ["Zr", 0.8857, 0.608, 0.8374], ["Al", 0.694, 0.0114, 0.9417], ["Zr", 0.0202, 0.9725, 0.8371], ["O", 0.2701, 0.2719, 0.7605], ["O", 0.6023, 0.5979, 0.7097], ["O", 0.7628, 0.4029, 0.9149], ["O", 0.6249, 0.0231, 0.8026], ["Al", 0.9773, 0.3485, 0.6765], ["O", 0.0224, 0.968, 0.96], ["Al", 0.6374, 0.7477, 0.6904], ["O", 0.2882, 0.0319, 0.7461], ["Zr", 0.4916, 0.6796, 0.9291], ["O", 0.9555, 0.457, 0.9625], ["O", 0.8822, 0.4569, 0.8624], ["Zr", 0.1611, 0.322, 0.7352], ["Al", 0.0233, 0.6525, 0.6708], ["O", 0.5923, 0.7331, 0.815], ["O", 0.7031, 0.603, 0.854], ["O", 0.6169, 0.3168, 0.6582], ["O", 0.5246, 0.2103, 0.7751], ["Al", 0.161, 0.1711, 0.6748], ["O", 0.9832, 0.1826, 0.7551], ["O", 0.5148, 0.2498, 0.7074], ["Al", 0.4567, 0.327, 0.6791], ["O", 0.4976, 0.3596, 0.8994], ["O", 0.6516, 0.9538, 0.8591], ["Al", 0.6744, 0.5993, 0.7436], ["O", 0.8344, 0.1668, 0.961], ["Zr", 0.9222, 0.4698, 0.7369], ["Al", 0.2071, 0.0253, 0.9401], ["O", 0.4956, 0.8681, 0.9136], ["O", 0.787, 0.05, 0.9095], ["O", 0.7136, 0.4834, 0.8078], ["O", 0.1933, 0.6906, 0.8958], ["O", 0.5332, 0.8162, 0.7048], ["O", 0.9159, 0.7777, 0.8101], ["Al", 0.1801, 0.1758, 0.8833], ["O", 0.2869, 0.342, 0.8694]]}, "definitions": "The barrier for holes is the channel's valence edge less the insulator's, and that for electrons is the insulator's conduction edge less the channel's. By our own rule, the glass's valence edge passes over one filled level for every 20 anions, which in oxides usually puts it 0.2 to 0.7 eV under the highest, and with nitrogen can put it further. Its conduction edge passes over up to as many empty levels that are spread over fewer than ten atoms.", "notes_on_the_results": {"known_limit": "Against 12 measured cases on GaN and SiC, ten of this method's conduction edges were within about 0.8 eV, as often high as low. MgO's was about 3 eV too low, and that of an oxide of Al and Ti 1.5 eV too high. So a change in the barrier for electrons between insulators was no better than predicting none. "}, "run_times": ["r²SCAN and HSE06 on the channel's crystal (4 atoms): 11 s on 16 vCPUs (Intel Xeon).", "melt, quench and vibrations of the glass with PET-MAD, 6 runs (114 atoms): 2,028 to 2,134 s each on 4 vCPUs (AMD EPYC).", "r²SCAN relaxation of the glass in the DFT code, 6 runs (114 atoms): 77 to 222 s each on 16 vCPUs (AMD EPYC, Intel Xeon).", "levels of the glass in the DFT code, once with HSE06 and twice with dielectric-dependent PBE0, 6 runs (114 atoms): 200 to 488 s each on 16 vCPUs (AMD EPYC, Intel Xeon).", "melt and quench of the insulator on the channel with PET-MAD, 10 runs (299 atoms): 721 to 2,574 s each on 16 vCPUs (AMD EPYC, Intel Xeon).", "r²SCAN relaxation of the stack in the DFT code, 10 runs (389 atoms): 317 to 561 s each on 16 vCPUs (AMD EPYC, Intel Xeon)."]}